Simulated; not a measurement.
{"formula": "Zr5TaRu4", "space_group": "P4/mmm", "property": "Bader charges", "method": {"name": "r²SCAN, with Bader's analysis of the density", "program": "our DFT code", "known_error": "In our tests on over 100 crystals, our DFT code's and VASP's mean charges of an element differed by 0.01 e in the median, and by about 0.3 e at most, in perchlorates, where our DFT code's match a calculation with all the electrons."}, "notes": ["Sites are numbered by element in the order of the structure's list, and are given only where an element's atoms differ by 0.05 e or more.", "A Bader charge is not an oxidation state: in a salt it's usually smaller, and in an alloy it also counts how the atoms share the space.", "Our own script averages the atoms' charges, and gives any maximum of the density on a bond between two like atoms of a non-metal or metalloid to those atoms.", "Electrons between the atoms, as in an electride, count as an atom's unless the density has a maximum there.", "The values leave out spin–orbit coupling."], "values": {"mean_charges_e": {"Zr": 1.42, "Ta": -0.83, "Ru": -1.57}, "charges_of_unlike_sites_e": {"Zr1": 1.56, "Zr2": 1.55, "Zr3": 1.22}, "mean_basin_volumes_Å3": {"Zr": 13.6, "Ta": 23.9, "Ru": 21.8}}, "structure": {"cell": {"a": 3.259, "c": 16.88}, "sites": [["Zr", "1a", 0, 0, 0], ["Zr", "2g", 0, 0, 0.194], ["Zr", "2g", 0, 0, 0.387], ["Ta", "1d", 0.5, 0.5, 0.5], ["Ru", "2h", 0.5, 0.5, 0.0966], ["Ru", "2h", 0.5, 0.5, 0.289]], "relaxed_in": "r²SCAN", "starting_structure": "a calculated one from the Alexandria database"}, "ground_state": {"method": "r²SCAN", "program": "our DFT code", "energy_above_hull_meV_per_atom": 39, "magnetic_order": "none"}, "run_times": {"this_property": ["Our DFT code, r²SCAN single point with Bader charges (10 atoms, 484 k-points): 26 s on 4 vCPUs (AMD EPYC)."]}}